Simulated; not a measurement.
{"formula": "SrIn2P2", "space_group": "P6_3/mmc", "property": "point defect", "of": {"defect": "Sr vacancy"}, "method": {"name": "HSE06 supercell at one k-point, with the atoms held where r²SCAN+rVV10 left them after a search in PBEsol, and corrected for its size", "program": "VASP 6.6.1, with our DFT code for the band gap and the permittivities, and pydefect 0.10.1 for the correction", "known_error": "This sort of defect wasn't checked systematically, but donors' levels deeper than 0.1 eV were 0.3 eV from measured ones on average, and anion vacancies' 0.5 eV."}, "notes": ["Charges from +2 to −2 were calculated, in a supercell of 70 atoms whose images lie 10.9 Å apart. There, at one mean-value k-point, away from Γ, VASP relaxed 15 defect structures with PBEsol, and then, with r²SCAN+rVV10, the best at each charge that the defect held. A relaxation stops, often at its first step in the second functional, once it is predicted to gain under 4 meV more in the first or 8 meV in the second, and that gain is counted. One that runs out of steps may have up to 50 meV left. The size correction (after Kumagai and Oba) uses a static permittivity of 14.6 to 17.9 by axis.", "VASP then ran HSE06 on one of the defect's structures and on the perfect cell, with the atoms held. Those are the states that were stable in r²SCAN or might become so, and the hybrid hasn't tested any other charge. The valence-band top is the perfect cell's highest level, moved by r²SCAN's step from its k-point to the true top, and the gap of 1.0 eV is HSE06's by our DFT code."], "caution": "Some of these results are doubtful; see the notes after them.", "structure": {"cell": {"a": 4.105, "c": 17.855}, "sites": [["Sr", "2a", 0, 0, 0], ["In", "4f", "1/3", "2/3", 0.1722], ["P", "4f", "1/3", "2/3", 0.6087]], "relaxed_in": "r²SCAN+rVV10", "starting_structure": "a measured one from the Crystallography Open Database"}, "values": {"host_band_gap_eV": 1.02, "stable_charges": null, "transition_levels": [{"charges": "0/-1", "above_valence_band_eV": null, "below_conduction_band_eV": null}, {"charges": "-1/-2", "above_valence_band_eV": null, "below_conduction_band_eV": null}]}, "ground_state": {"method": "r²SCAN+rVV10", "program": "our DFT code", "energy_above_hull_meV_per_atom": 0, "magnetic_order": "none"}, "notes_on_the_results": {"notes": ["As the Fermi level rises through the gap, the defect's charge seems to go from 0 to −1, then −2. (0/−1) isn't settled: at a charge of 0, a further hole may well be held like the one before it, but this method can't show by how much. (−1/−2) isn't settled: at a charge of −1, its hole might trap itself in so polar a crystal, and no distortion that would trap it was calculated. It isn't known whether the defect can turn positive.", "Counting from the valence-band top, the study from r²SCAN+rVV10's energies, in the same gap, has (0/−1) not settled; (−1/−2) not settled. Not all of that study's levels are settled.", "At a charge of −2, its 6 nearest P (at first 3.06 Å away) move by under 0.05 Å on average.", "The study in r²SCAN has these doubts, which the hybrid hasn't tested. Two or more of the vacancy's holes can bond the anions around it in many ways, and the search began from few of those. In our tests on cations' vacancies a wider one lowered some states by over 1 eV, and changed the stable charges of 25 of 38, mostly by adding a positive one low in the gap. So at the charges that hold that many holes the energy may be too high, and a stable charge or a level may be missing or wrong.", "The remaining notes are on the crystal's structure and ground state.", "Learned potentials relaxed some other structures of this formula and put them higher, and DFT didn't calculate them, so one may still be lower.", "At its size, the gap in r²SCAN+rVV10 is typically 20 to 40% too narrow, by our tests, and can be under half the real one."]}, "run_times": {"this_property": ["Our DFT code, r²SCAN single point, 2 runs (10 atoms): 7 s (72 k-points) and 9 s (243 k-points) on 4 vCPUs (AMD EPYC).", "Our DFT code, r²SCAN single point with band energies, 3 runs (10 atoms): from 9 s (128 k-points, bands at 13 k-points) to 19 s (128 k-points, bands at 66 k-points) on 4 vCPUs (AMD EPYC), summing to 38 s.", "Our DFT code, HSE06 single point with band energies (10 atoms, 98 k-points, bands at 1 k-point): 42 s on 16 vCPUs (AMD EPYC).", "Our DFT code, r²SCAN DFPT Γ-point phonons, permittivity and Born charges with their ground state (10 atoms, 128 k-points, further k-points of its own for the field's response): 60 s on 16 vCPUs (AMD EPYC).", "pydefect, finite-size charge corrections, 14 runs: 2 to 3 s each on 4 vCPUs, summing to 32 s.", "Its runs, timed or not, include those on the perfect crystal, and the semilocal search for the defect's structures."]}}